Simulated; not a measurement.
{"formula": "Tl3Al13S21", "space_group": "Cm", "property": "effective masses", "method": {"name": "r²SCAN without spin–orbit coupling or phonons, as the bare bands' conductivity masses, averaged over each edge's carriers at 300 K", "program": "The DFT code and BoltzTraP2 26.3.1"}, "notes": ["A carrier's mass is the harmonic mean over directions.", "The distance to the next band is the least at one k-point, among the states within 0.1 eV of the edge.", "A density-of-states mass gives the effective density of states at 300 K, and can lie under the conductivity mass where a band isn't parabolic.", "Spin–orbit coupling on its heavy atoms can change the masses markedly.", "Values are capped at 50 mₑ. A heavier mass is only rough, and the interpolation's noise can make it far too light.", "Coordinates of k are in the reciprocal axes of the conventional cell.", "The remaining notes are on the crystal's structure and ground state.", "The gap in r²SCAN is typically 20 to 30% too narrow, by our tests.", "With spin–orbit coupling a gap in r²SCAN is usually too narrow, so it needn't be nearer the real one than the gap without."], "caution": "Some of these results are doubtful; see the notes after them.", "structure": {"cell": {"a": 25.377, "b": 15.017, "c": 9.315, "beta": 103.71}, "sites": [["Tl", "2a", 0, 0, 0], ["Tl", "2a", 0.0698, 0, 0.5511], ["Tl", "2a", 0.2912, 0, 0.6268], ["Tl", "2a", 0.3605, 0, 0.2058], ["Tl", "2a", 0.6331, 0, 0.3172], ["Tl", "2a", 0.7637, 0, 0.9847], ["Al", "2a", 0.5887, 0, 0.8818], ["Al", "2a", 0.8964, 0, 0.553], ["Al", "4b", 0.0203, 0.3715, 0.5419], ["Al", "4b", 0.0319, 0.2497, 0.2268], ["Al", "4b", 0.0936, 0.2665, 0.8953], ["Al", "4b", 0.1517, 0.2537, 0.5598], ["Al", "4b", 0.1634, 0.1211, 0.2255], ["Al", "4b", 0.2124, 0.1242, 0.8816], ["Al", "4b", 0.2674, 0.3757, 0.5326], ["Al", "4b", 0.2803, 0.2497, 0.225], ["Al", "4b", 0.3423, 0.2537, 0.8914], ["Al", "4b", 0.3975, 0.2663, 0.5574], ["Al", "4b", 0.4084, 0.3732, 0.2162], ["Al", "4b", 0.4609, 0.1269, 0.8806], ["S", "2a", 0.1215, 0, 0.2773], ["S", "2a", 0.2594, 0, 0.9499], ["S", "2a", 0.5085, 0, 0.9588], ["S", "2a", 0.5653, 0, 0.629], ["S", "2a", 0.8163, 0, 0.6292], ["S", "2a", 0.8742, 0, 0.299], ["S", "4b", 0.0056, 0.3786, 0.3011], ["S", "4b", 0.0138, 0.253, 0.9684], ["S", "4b", 0.0715, 0.2529, 0.6419], ["S", "4b", 0.1246, 0.2443, 0.3051], ["S", "4b", 0.1352, 0.1339, 0.9692], ["S", "4b", 0.139, 0.3862, 0.9788], ["S", "4b", 0.188, 0.1229, 0.6369], ["S", "4b", 0.1938, 0.3813, 0.6215], ["S", "4b", 0.2496, 0.3769, 0.2881], ["S", "4b", 0.2529, 0.1219, 0.3008], ["S", "4b", 0.2628, 0.2478, 0.9685], ["S", "4b", 0.319, 0.2539, 0.6348], ["S", "4b", 0.3743, 0.2485, 0.306], ["S", "4b", 0.3785, 0.3825, 0.9732], ["S", "4b", 0.3837, 0.1231, 0.9467], ["S", "4b", 0.4423, 0.133, 0.627], ["S", "4b", 0.4473, 0.3827, 0.6376], ["S", "4b", 0.4986, 0.3782, 0.2837]], "relaxed_in": "r²SCAN", "starting_structure": "a measured one from the Crystallography Open Database"}, "values": {"electron_mass_mₑ": 1.9, "electron_masses_by_direction_mₑ": {"at 15° from [10−1]": 1.5, "along b": 1.8, "at 33° from the normal to the ab plane": 3.0}, "electron_density_of_states_mass_mₑ": 2.1, "effective_density_of_conduction_states_at_300_K_per_cm3": 7.7e+19, "conduction_bottom_at": "near k = (0.15, 0, −0.34)", "distance_to_the_next_conduction_band_eV": 0.0, "hole_mass_mₑ": 8.8, "hole_masses_by_direction_mₑ": {"at 2° from c": 5.2, "along b": 7.4, "at 2° from the normal to the bc plane": "over 50"}, "hole_density_of_states_mass_mₑ": 5.5, "effective_density_of_valence_states_at_300_K_per_cm3": 3.2e+20, "valence_top_at": "zone-boundary point k = (0.5, 0.5, −0.5)", "distance_to_the_next_valence_band_eV": 0.0}, "ground_state": {"method": "r²SCAN", "program": "dft", "energy_above_hull_meV_per_atom": 0, "magnetic_order": "none"}, "notes_on_the_results": {"notes": ["Holes, whose edge lies at the zone-boundary point k = (0.5, 0.5, −0.5): 5.23 mₑ at 2° from c, 7.39 along b and 76 at 2° from the normal to the bc plane, with a harmonic mean of 8.83. Their density-of-states mass, with all bands and valleys, is 5.50 mₑ. At the edge's own wavevector, the next band lies 0.11 eV lower. Among the states within 0.1 eV of the edge, that vertical distance falls to zero.", "The remaining notes are on the crystal's structure and ground state.", "The ground state's band edges weren't searched for again with spin–orbit coupling, so its gap with that may be too wide."], "on_the_method": {"known_error": "We have no test on bands as narrow as its holes', whose masses depend strongly on the functional, and whose real carriers often hop as small polarons."}}, "run_times": {"this_property": ["r²SCAN single point with band energies, 7 runs (74 atoms, 9 k-points): from 19 s (bands at 2 k-points) to 12 min (bands at 320 k-points) on 16 vCPUs (AMD EPYC), summing to 36 min.", "BoltzTraP2, band interpolation and Boltzmann transport (74 atoms, 21 bands, 349 irreducible k-points): 14 s on 4 vCPUs (AMD EPYC).", "Together these used 9.7 vCPU-hours."]}}